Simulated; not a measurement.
{"formula": "BaP3", "space_group": "C2/m", "property": "Seebeck coefficient against doping and temperature", "of": {"carriers": "electrons"}, "method": {"name": "Boltzmann equation at a constant relaxation time, on r²SCAN's bands with spin–orbit coupling and without rVV10", "program": "The DFT code and BoltzTraP2 26.3.1", "known_error": "In our tests on 18 doped crystals with gaps under 1 eV in r²SCAN, it missed 76 measured coefficients by 24 μV/K in the median, and nine in ten by under 100."}, "notes": ["BoltzTraP2 interpolated the bands from 533 k-points that symmetry leaves distinct, and misses further points near the edges by about 1 meV.", "Each mass is that of one parabolic band with as many electrons and the same conductivity or Seebeck coefficient. Those are of the electrons alone, and count the undoped crystal's own among them.", "The values without an axis are for grains of all orientations side by side. In so low a symmetry the axes are the conductivity's principal ones, which are found anew at each doping and temperature.", "While one sign of carrier conducts, the coefficient depends on how the relaxation time changes with energy, and not on its length. The second set of values has scattering in proportion to the density of states, which in doped crystals missed measurements by more, nearly always falling short, and sometimes had the wrong sign.", "The highest power factor is sought among the dopings of 10¹⁷ to 10²¹ per cm³ that give the coefficient the carriers' own sign, and leave the Fermi level within 0.5 eV of the gap.", "Doping only moves the Fermi level in the static crystal's bands, which is crude at 10²¹ per cm³. Phonon drag and polarons are left out, and whether the crystal can be so doped or so heated isn't calculated."], "caution": "Some of these results are doubtful; see the notes after them.", "structure": {"cell": {"a": 11.673, "b": 7.664, "c": 4.764, "beta": 112.63}, "sites": [["Ba", "4i", 0.1729, 0, 0.3139], ["P", "4i", 0.4079, 0, 0.0194], ["P", "8j", 0.0839, 0.2669, 0.7095]], "relaxed_in": "r²SCAN+rVV10", "starting_structure": "a calculated one from the Materials Project"}, "values": {"net_doping_per_cm3": [1e+18, 1e+19, 1e+20, 1e+21], "seebeck_coefficient_microvolt_per_K": {"300 K": [-454, -259, -88, null], "600 K": [-531, -337, -150, -40], "900 K": [-345, -374, -194, -60]}, "seebeck_coefficient_with_scattering_by_density_of_states_microvolt_per_K": {"300 K": [-417, -226, -69, null], "600 K": [-500, -304, -121, -5], "900 K": [-457, -344, -156, -12]}, "seebeck_coefficient_by_axis_microvolt_per_K": {"best conducting": {"300 K": [-457, -261, -89, null], "600 K": [-532, -338, -150, -40], "900 K": [-353, -375, -194, -56]}, "second": {"300 K": [-451, -256, -86, null], "600 K": [-528, -333, -147, -43], "900 K": [-350, -372, -192, -65]}, "third": {"300 K": [-450, -256, -92, null], "600 K": [-534, -340, -155, -36], "900 K": [-306, -376, -197, -65]}}, "conductivity_over_relaxation_time_1e18_per_ohm_m_s": {"300 K": [0.058, 0.58, 5.6, null], "600 K": [0.057, 0.56, 5.5, 46], "900 K": [0.14, 0.56, 5.3, 44]}, "conductivity_over_relaxation_time_by_axis_1e18_per_ohm_m_s": {"best conducting": {"300 K": [0.099, 0.98, 9.6, null], "600 K": [0.097, 0.96, 9.4, 79], "900 K": [0.23, 0.96, 9.2, 76]}, "second": {"300 K": [0.052, 0.51, 4.8, null], "600 K": [0.049, 0.49, 4.7, 39], "900 K": [0.11, 0.48, 4.5, 38]}, "third": {"300 K": [0.025, 0.24, 2.4, null], "600 K": [0.024, 0.24, 2.4, 19], "900 K": [0.061, 0.24, 2.3, 19]}}, "undoped_seebeck_coefficient_microvolt_per_K": {"600 K": -310, "900 K": -256}, "undoped_seebeck_coefficient_with_scattering_by_density_of_states_microvolt_per_K": {"600 K": -656, "900 K": -466}, "undoped_seebeck_coefficient_by_axis_microvolt_per_K": {"best conducting": {"600 K": -289, "900 K": -268}, "second": {"600 K": -375, "900 K": -265}, "third": {"600 K": -271, "900 K": -196}}, "undoped_conductivity_over_relaxation_time_1e18_per_ohm_m_s": {"600 K": 0.0049, "900 K": 0.11}, "undoped_conductivity_over_relaxation_time_by_axis_1e18_per_ohm_m_s": {"best conducting": {"600 K": 0.0085, "900 K": 0.19}, "second": {"600 K": 0.004, "900 K": 0.093}, "third": {"600 K": 0.0021, "900 K": 0.051}}, "undoped_carriers_of_each_sign_per_cm3": {"600 K": 6.3e+16, "900 K": 1.6e+18}, "fermi_level_above_the_conduction_band_bottom_eV": {"300 K": [-0.07, -0.01, 0.1, null], "600 K": [-0.2, -0.08, 0.08, 0.49], "900 K": [-0.28, -0.16, 0.05, 0.48]}, "conductivity_mass_in_electron_masses": {"300 K": [0.48, 0.49, 0.5, null], "600 K": [0.5, 0.5, 0.51, 0.62], "900 K": [0.52, 0.52, 0.53, 0.64]}, "seebeck_mass_in_electron_masses": {"300 K": [0.74, 0.73, 0.67, null], "600 K": [0.69, 0.68, 0.66, 0.67], "900 K": [0.66, 0.66, 0.65, 0.68]}, "highest_power_factor_over_relaxation_time_1e10_W_per_m_K2_s": {"300 K": 5.1, "600 K": 12, "900 K": 21}, "doping_at_that_power_factor_per_cm3": {"300 K": 4e+19, "600 K": 1e+20, "900 K": 2e+20}, "seebeck_coefficient_at_that_power_factor_microvolt_per_K": {"300 K": -150, "600 K": -148, "900 K": -146}, "gap_of_these_bands_eV": 0.78}, "ground_state": {"method": "r²SCAN+rVV10", "program": "dft", "energy_above_hull_meV_per_atom": 0, "magnetic_order": "none"}, "notes_on_the_results": {"notes": ["The undoped crystal's own electrons and holes change the coefficient by 10 μV/K or more up to 10¹⁹ per cm³ at 900 K, and the second set's often at heavier doping and lower temperature too. Those values hang on the gap, and on giving electrons and holes the same relaxation time. r²SCAN usually makes a gap too narrow. HSE06 gives these bands a gap of 1.16 eV.", "The bands have a gap of 0.78 eV, against a gap of 0.79 eV without spin–orbit coupling.", "Within 0.3 eV of their bottom, the conduction bands have minima at a point near k = (0.2, 0, −0.04) (2 valleys). Here k is in the reciprocal axes of the conventional cell. Valleys with a barrier of under 15 meV between them count as one.", "The undoped values hang on the gap, and the coefficient above all on the assumption that electrons and holes have the same relaxation time. At 600 K they hold only for a perfect crystal, since a real one's defects can outnumber so few carriers. At 300 K the gap is too wide for the sums to give them.", "A null Seebeck coefficient at one doping is where the Fermi level would lie over 0.5 eV beyond the gap, which wasn't calculated.", "The remaining notes are on the crystal's structure and ground state.", "At its size, the gap in r²SCAN+rVV10 is typically 20 to 40% too narrow, by our tests, and can be under half the real one."]}, "run_times": {"this_property": ["r²SCAN single point, 2 runs (8 atoms): 3 s (45 k-points) and 5 s (192 k-points) on 4 vCPUs (AMD EPYC).", "r²SCAN single point with band energies (8 atoms, 120 k-points, bands at 188 k-points): 5 s on 16 vCPUs (AMD EPYC).", "r²SCAN single point with band energies, 3 runs (8 atoms, 120 k-points): from 4 s (bands at 17 k-points) to 5 s (bands at 15 k-points) on 4 vCPUs (AMD EPYC), summing to 14 s.", "r²SCAN+SOC single point with band energies, 3 runs (8 atoms, 96 k-points): from 15 s (bands at 57 k-points) to 38 s (bands at 253 k-points) on 16 vCPUs (AMD EPYC), summing to 83 s.", "BoltzTraP2, band interpolation and Boltzmann transport (8 atoms, 6 bands, 533 irreducible k-points): 5 s on 4 vCPUs (AMD EPYC).", "BoltzTraP2, band interpolation and search for valleys (8 atoms, 6 bands, 533 irreducible k-points): 4 s on 4 vCPUs (AMD EPYC).", "Together these used 26 vCPU-minutes."]}}